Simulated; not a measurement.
{"formula": "Fe2SbBr8", "space_group": "C2/m", "property": "band gap", "method": {"name": "HSE06, without phonons or spin–orbit coupling, but for the values that name the coupling", "program": "dft", "known_error": "In our tests on 44 magnetic insulators of 3d metals, HSE06 missed the measured gap, mostly an edge of absorption, by 0.7 eV on average, and was usually too wide."}, "notes": ["Whether the gap is direct is judged in the zone of the magnetic cell, which is twice as large as the crystal's primitive cell and folds its bands.", "HSE06 can hold up moments and open a false gap in a compound that is really a metal, as many with one d electron or a mixed valence are.", "That is with the moments along c, and is only an estimate, since a magnet's band edges may be other states in the two methods.", "The remaining notes are on the crystal's structure and ground state.", "r²SCAN+U+rVV10 can choose the wrong magnetic order, or give one to a crystal that really has none."], "caution": "The crystal's structure or ground state is in some doubt; see the notes after the results.", "structure": {"cell": {"a": 13.729, "b": 7.741, "c": 6.503, "beta": 91.9}, "sites": [["Fe", "4i", 0.1813, 0, 0.5966], ["Sb", "2a", 0, 0, 0], ["Br", "4i", 0.1774, 0, 0.221], ["Br", "4i", 0.3435, 0, 0.7124], ["Br", "8j", 0.083, 0.2355, 0.7426]], "relaxed_in": "r²SCAN+U+rVV10 (U = 2.5 eV on Fe)", "starting_structure": "a calculated one from the Alexandria database"}, "values": {"band_gap_eV": 0.44, "gap_type": "indirect", "least_direct_gap_eV": 0.55, "band_gap_with_spin_orbit_eV": 0.44, "sizes_of_the_largest_moments_within_atomic_spheres_μB": {"Fe": 3.63, "Br": 0.12}}, "ground_state": {"method": "r²SCAN+U+rVV10", "program": "dft", "energy_above_hull_meV_per_atom": 94, "band_gap_eV": 0.29, "band_gap_with_spin_orbit_eV": 0.29, "magnetic_order": "antiferromagnetic"}, "notes_on_the_results": {"notes": ["Spin–orbit coupling doesn't change the gap in r²SCAN+U+rVV10 on this structure, and so is taken not to change HSE06's.", "The coupling changes the ground state's gap by at most a third, and on average narrows its direct gaps by under a third of the least one, so the bands are taken not to be inverted by it.", "The remaining notes are on the crystal's structure and ground state.", "The crystal's relaxation moved far from the starting structure."]}, "run_times": {"this_property": ["HSE06 single point with band energies, 3 runs (22 atoms, 16 k-points, spin-polarised): from 60 s (bands at 5 k-points) to 84 s (bands at 3 k-points) on 32 vCPUs (Intel Xeon), summing to 3.5 min.", "PBEsol+U single point, 2 runs (22 atoms, 4 k-points, spin-polarised): 9 to 13 s each on 4 vCPUs (Intel Xeon).", "PBEsol+U search for the lowest filling of the orbitals (22 atoms, 4 k-points, spin-polarised, light settings): 96 s on 4 vCPUs (Intel Xeon).", "Together these used 2.0 vCPU-hours."]}}